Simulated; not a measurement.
{"formula": "EuOs4B4", "space_group": "P4_2/n", "property": "plasma frequency and Fermi velocity", "method": {"name": "r²SCAN", "program": "The DFT code and BoltzTraP2 26.3.1", "known_error": "In our tests on 28 metals, its plasma frequencies missed the measured ones by 13% in the median and were mostly too high, most of all in the magnets Fe and FeSn, at 1.7 and 2.6 times the measured."}, "notes": ["BoltzTraP2 interpolated the bands from 324 irreducible k-points. The sums over the Fermi surface are at 300 K, without spin–orbit coupling. The plasma frequency is Drude's, unscreened. All electrons are taken to have one mean free path λ, which isn't calculated. Correlations that make electrons heavier are left out.", "These are the figures of the magnetic order that is given, and can change much with that order.", "The remaining notes are on the crystal's structure and ground state.", "r²SCAN puts Eu's filled 4f levels too high, which narrows the gap of a compound of divalent Eu or closes it, and its volume can be 5% too small. It also binds trivalent Eu too weakly, by about 0.6 eV for each Eu atom beyond its usual error, in our test against measurement.", "r²SCAN can choose the wrong magnetic order in a metal."], "values": {"plasma_frequency_eV": 1.93, "rms_fermi_velocity_1e5_m_per_s": 1.68, "resistivity_times_mean_free_path_1e-16_ohm_m2": 24.3, "lowest_plasma_frequency_eV": 1.92, "highest_plasma_frequency_eV": 1.93, "resistivity_times_mean_free_path_along_best_axis_1e-16_ohm_m2": 23.9, "resistivity_times_mean_free_path_along_worst_axis_1e-16_ohm_m2": 25.3, "spin_polarisation_of_current_percent": -16}, "structure": {"origin_choice": 2, "cell": {"a": 7.567, "c": 3.997}, "sites": [["Eu", "2a", 0.25, 0.25, 0.25], ["Os", "8g", 0.1054, 0.6416, 0.1367], ["B", "8g", 0.0321, 0.9138, 0.1385]], "relaxed_in": "r²SCAN", "starting_structure": "a calculated one from the Materials Project"}, "ground_state": {"method": "r²SCAN", "program": "dft", "energy_above_hull_meV_per_atom": 0, "magnetic_order": "ferromagnetic"}, "notes_on_the_results": {"notes": ["The plasma frequency is 1.93 eV in the ab plane and 1.92 along c, with a root mean square of 1.93.", "The resistivity times λ is 23.9 × 10⁻¹⁶ Ω m² in the ab plane and 25.3 along c, with a harmonic mean of 24.3.", "The mean plasma frequency is 1.25 eV for the majority spin and 1.47 eV for the minority spin, which add in squares. In these sums the two spins have 0.30 and 0.34 states per eV and atom, with root-mean-square velocities of 1.58 and 1.75 × 10⁵ m/s. With one relaxation time, the current's spin polarisation is 16%, in favour of the minority spin."]}, "run_times": {"this_property": ["r²SCAN single point with band energies, 5 runs (18 atoms, 512 k-points, spin-polarised): from 30 s (bands at 50 k-points) to 70 s (bands at 320 k-points) on 16 vCPUs (AMD EPYC), summing to 4.2 min.", "BoltzTraP2, band interpolation and Boltzmann transport, 3 runs (18 atoms): from 4 s (17 bands, 50 irreducible k-points) to 5 s (18 bands, 324 irreducible k-points) on 4 vCPUs (Intel Xeon), summing to 13 s.", "Together these used 68 vCPU-minutes."]}}